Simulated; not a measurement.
{"formula": "La2SnCl2", "space_group": "P-3m1", "property": "band gap", "method": {"name": "HSE06, without phonons or spin–orbit coupling, but for the values that name the coupling", "program": "dft", "known_error": "In our tests on 27 semiconductors to which it gave under 1 eV, HSE06 missed the measured gap by 0.2 eV on average."}, "notes": ["HSE06's band edges were sought on its k-mesh, at points where the ground state's bands lie at or near their edges, and where its own levels pointed to a narrower gap. So a place that symmetry doesn't fix is usually taken from those bands, and is only rough.", "The change that spin–orbit coupling makes to the gap is from HSE06 made self-consistent with it.", "In our tests on 16 gaps under 4 eV, HSE06 with the coupling was 0.2 eV narrower than measured on average, and it can be 1 eV narrower in an ionic crystal.", "Coordinates of k are in the reciprocal axes of the conventional cell."], "values": {"band_gap_eV": 0.67, "gap_type": "indirect", "valence_top_at": "near k = (0.06, 0, 0.19)", "conduction_bottom_at": "M", "least_direct_gap_eV": 1.06, "least_direct_gap_at": "M", "band_gap_with_spin_orbit_eV": 0.58, "least_direct_gap_with_spin_orbit_eV": 1.03}, "structure": {"cell": {"a": 4.678, "c": 8.047}, "sites": [["La", "2d", "1/3", "2/3", 0.2236], ["Sn", "1a", 0, 0, 0], ["Cl", "2d", "1/3", "2/3", 0.6177]], "relaxed_in": "r²SCAN+rVV10", "starting_structure": "a calculated one from the Alexandria database"}, "ground_state": {"method": "r²SCAN+rVV10", "program": "dft", "energy_above_hull_meV_per_atom": 24, "band_gap_eV": 0.57, "band_gap_with_spin_orbit_eV": 0.5, "magnetic_order": "none"}, "run_times": {"this_property": ["HSE06 single point with band energies, 2 runs (5 atoms, bands at 1 k-point): 7 s (36 k-points) and 15 s (144 k-points) on 16 vCPUs (Intel Xeon).", "HSE06+SOC single point with band energies (5 atoms, 36 k-points, bands at 1 k-point): 36 s on 16 vCPUs (Intel Xeon).", "Together these used 15 vCPU-minutes."]}}